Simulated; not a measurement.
{"formula": "Zr12AgAl3", "space_group": "P4/mmm", "property": "Bader charges", "method": {"name": "r²SCAN, with Bader's analysis of the density", "program": "our DFT code", "known_error": "In our tests on over 100 crystals, our DFT code's and VASP's mean charges of an element differed by 0.01 e in the median, and by about 0.3 e at most, in perchlorates, where our DFT code's match a calculation with all the electrons."}, "notes": ["Sites are numbered by element in the order of the structure's list, and are given only where an element's atoms differ by 0.05 e or more.", "A Bader charge is not an oxidation state: in a salt it's usually smaller, and in an alloy it also counts how the atoms share the space.", "Our own script averages the atoms' charges, and gives any maximum of the density on a bond between two like atoms of a non-metal or metalloid to those atoms.", "Electrons between the atoms, as in an electride, count as an atom's unless the density has a maximum there."], "values": {"mean_charges_e": {"Zr": 0.46, "Ag": -1.72, "Al": -1.27}, "charges_of_unlike_sites_e": {"Zr1": 0.62, "Zr2": 0.42, "Zr3": 0.42, "Zr4": 0.5, "Zr5": 0.42}, "mean_basin_volumes_Å3": {"Zr": 19.7, "Ag": 26.7, "Al": 24.3}}, "structure": {"cell": {"a": 4.38, "c": 17.544}, "sites": [["Zr", "1a", 0, 0, 0], ["Zr", "1b", 0, 0, 0.5], ["Zr", "2g", 0, 0, 0.2507], ["Zr", "4i", 0, 0.5, 0.1277], ["Zr", "4i", 0, 0.5, 0.3758], ["Ag", "1c", 0.5, 0.5, 0], ["Al", "1d", 0.5, 0.5, 0.5], ["Al", "2h", 0.5, 0.5, 0.2495]], "relaxed_in": "r²SCAN", "starting_structure": "a calculated one from the Alexandria database"}, "ground_state": {"method": "r²SCAN", "program": "our DFT code", "energy_above_hull_meV_per_atom": 26, "magnetic_order": "none"}, "run_times": {"this_property": ["Our DFT code, r²SCAN single point with Bader charges (16 atoms, 676 k-points): 24 s on 16 vCPUs (AMD EPYC)."]}}